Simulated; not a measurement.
{"formula": "PtGeSe3", "space_group": "C2/m", "property": "electric field gradients and quadrupole couplings", "method": {"name": "r²SCAN+rVV10", "program": "dft", "known_error": "In our tests on 74 crystals, 83 quadrupole couplings of various elements lay typically 10% from the measured ones, and within 25% four times in five, though small ones can be far off."}, "notes": ["The gradients are for atoms at rest. Vzz is the tensor's principal value of largest size. A coupling is the size of eQVzz/h, for the isotope's tabulated quadrupole moment Q (Stone, IAEA, INDC(NDS)-0833, 2021). A site's number counts its element's sites in the structure's order.", "Spin–orbit coupling is left out, which can move the gradients at and beside Pt. In our tests it moved some heavy elements' by next to nothing, and Bi's in Bi₂Se₃ by over half."], "caution": "The crystal's structure or ground state is in some doubt; see the notes after the results.", "values": {"sites": {"Pt": {"Vzz_1e21_V_per_m2": null}, "Ge": {"Vzz_1e21_V_per_m2": -2.18, "asymmetry": 0.13, "Vzz_axis": "at 88° to its shortest bond (to Se)", "isotope": "73Ge", "quadrupole_coupling_size_MHz": 10.3, "highest_NQR_line_MHz": 1.72}, "Se1": {"Vzz_1e21_V_per_m2": -44.1, "asymmetry": 0.3}, "Se2": {"Vzz_1e21_V_per_m2": 21.9, "asymmetry": 0.57}, "Se3": {"Vzz_1e21_V_per_m2": 20.8, "asymmetry": 0.63}}}, "structure": {"cell": {"a": 14.92, "b": 3.645, "c": 9.532, "beta": 107.72}, "sites": [["Pt", "4i", 0.1195, 0, 0.4749], ["Ge", "4i", 0.4169, 0, 0.1936], ["Se", "4i", 0.1289, 0, 0.9721], ["Se", "4i", 0.3189, 0, 0.3513], ["Se", "4i", 0.4155, 0, 0.7042]], "relaxed_in": "r²SCAN+rVV10", "starting_structure": "a calculated one from the Open Quantum Materials Database"}, "ground_state": {"method": "r²SCAN+rVV10", "program": "dft", "energy_above_hull_meV_per_atom": 80, "magnetic_order": "none"}, "notes_on_the_results": {"notes": ["In 10²¹ V/m², Vzz comes out as +12.7 (asymmetry 0.54) at Pt. That isn't given as a value, since it's what is left of large parts that cancel, on which our codes have disagreed.", "By Löwdin's projections, Ge's p orbital along the axis of Vzz holds 0.77 electrons, and the two across it 0.75 each on average. These counts move charge from anions to cations, so they compare only between sites with like neighbours, and to about 0.03 electron. In our tests an imbalance of under 0.2 electron followed the gradient poorly.", "The remaining notes are on the crystal's structure and ground state.", "The crystal's relaxation moved far from the starting structure.", "At its size, the gap in r²SCAN+rVV10 is typically 20 to 40% too narrow, by our tests, and can be under half the real one."]}, "run_times": {"this_property": ["r²SCAN+rVV10 single point with electric field gradients (10 atoms, 180 k-points): 10 s on 16 vCPUs (AMD EPYC).", "r²SCAN+rVV10 single point (10 atoms, 180 k-points): 11 s on 16 vCPUs (AMD EPYC).", "Together these used 5.6 vCPU-minutes."]}}